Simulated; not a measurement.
{"formula": "Ca2YMoO6", "space_group": "C2/m", "property": "Bader charges", "method": {"name": "r²SCAN+U (U = 2.7 eV on Mo), with Bader's analysis of the density", "program": "our DFT code", "known_error": "In our tests on over 100 crystals, our DFT code's and VASP's mean charges of an element differed by 0.01 e in the median, and by about 0.3 e at most, in perchlorates, where our DFT code's match a calculation with all the electrons."}, "notes": ["Sites are numbered by element in the order of the structure's list, and are given only where an element's atoms differ by 0.05 e or more.", "A Bader charge is not an oxidation state: in a salt it's usually smaller, and in an alloy it also counts how the atoms share the space.", "Our own script averages the atoms' charges, and gives any maximum of the density on a bond between two like atoms of a non-metal or metalloid to those atoms.", "The remaining notes are on the crystal's structure and ground state.", "The gap in r²SCAN+U may be too narrow, but a U on Mo or W can also open a gap in a crystal that is really a metal.", "r²SCAN+U can choose the wrong magnetic order, or give one to a crystal that really has none.", "A U can give moments to a compound with one d electron that really has none, as it does the metal SrVO₃, and VO₂, whose ions really pair."], "structure": {"cell": {"a": 9.727, "b": 5.789, "c": 5.696, "beta": 124.86}, "sites": [["Ca", "4i", 0.2479, 0, 0.7145], ["Y", "2a", 0, 0, 0], ["Mo", "2d", 0, 0.5, 0.5], ["O", "4i", 0.2758, 0, 0.1566], ["O", "8j", 0.0689, 0.2597, 0.3331]], "relaxed_in": "r²SCAN+U (U = 2.7 eV on Mo)", "starting_structure": "a calculated one from the Alexandria database"}, "values": {"mean_charges_e": {"Ca": 1.6, "Y": 2.2, "Mo": 2.68, "O": -1.35}, "charges_of_unlike_sites_e": {"O1": -1.31, "O2": -1.37}, "mean_basin_volumes_Å3": {"Ca": 12.4, "Y": 12.0, "Mo": 9.2, "O": 14.2}}, "ground_state": {"method": "r²SCAN+U", "program": "our DFT code", "energy_above_hull_meV_per_atom": 53, "magnetic_order": "antiferromagnetic"}, "run_times": {"this_property": ["Our DFT code, r²SCAN+U single point with Bader charges (20 atoms, 192 k-points, spin-polarised): 1.7 min on 16 vCPUs (AMD EPYC)."]}}